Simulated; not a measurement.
{"formula": "NbNi4P16", "space_group": "C2/c", "property": "plasma frequency and Fermi velocity", "method": {"name": "r²SCAN", "program": "The DFT code and BoltzTraP2 26.3.1", "known_error": "In our tests on 28 metals, its plasma frequencies missed the measured ones by 13% in the median and were mostly too high, most of all in the magnets Fe and FeSn, at 1.7 and 2.6 times the measured."}, "notes": ["BoltzTraP2 interpolated the bands from 1968 irreducible k-points. The sums over the Fermi surface are at 300 K, without spin–orbit coupling. The plasma frequency is Drude's, unscreened. All electrons are taken to have one mean free path λ, which isn't calculated. Correlations that make electrons heavier are left out."], "values": {"plasma_frequency_eV": 1.64, "rms_fermi_velocity_1e5_m_per_s": 2.27, "resistivity_times_mean_free_path_1e-16_ohm_m2": 45.2, "lowest_plasma_frequency_eV": 1.23, "highest_plasma_frequency_eV": 2.0, "resistivity_times_mean_free_path_along_best_axis_1e-16_ohm_m2": 33.2, "resistivity_times_mean_free_path_along_worst_axis_1e-16_ohm_m2": 70.7}, "structure": {"cell": {"a": 19.727, "b": 5.71, "c": 11.197, "beta": 100.72}, "sites": [["Nb", "4e", 0, 0.1056, 0.25], ["Ni", "8f", 0.1073, 0.4048, 0.5739], ["Ni", "8f", 0.2494, 0.0555, 0.1291], ["P", "8f", 0.0034, 0.2441, 0.6043], ["P", "8f", 0.0638, 0.2219, 0.0797], ["P", "8f", 0.0633, 0.4512, 0.3693], ["P", "8f", 0.1234, 0.0021, 0.8397], ["P", "8f", 0.1423, 0.0369, 0.5421], ["P", "8f", 0.142, 0.3691, 0.7814], ["P", "8f", 0.2126, 0.4362, 0.0535], ["P", "8f", 0.2225, 0.1629, 0.3132]], "relaxed_in": "r²SCAN", "starting_structure": "a calculated one from the Materials Project"}, "ground_state": {"method": "r²SCAN", "program": "dft", "energy_above_hull_meV_per_atom": 2, "magnetic_order": "none"}, "notes_on_the_results": {"notes": ["The plasma frequency is 2.00 eV along b, 1.61 at 22° from [10−1] and 1.23 at 9° from [101], with a root mean square of 1.64. On their own k-mesh, these sums have 0.29 states per eV and atom at the Fermi level.", "The resistivity times λ is 33.2 × 10⁻¹⁶ Ω m² along b, 45.2 at 22° from [10−1] and 70.7 at 9° from [101], with a harmonic mean of 45.2."]}, "run_times": {"this_property": ["r²SCAN single point with band energies, 13 runs (42 atoms, 80 k-points): from 45 s (bands at 42 k-points) to 4.0 min (bands at 320 k-points) on 16 vCPUs (AMD EPYC), summing to 31 min.", "BoltzTraP2, band interpolation and Boltzmann transport, 5 runs (42 atoms, 11 bands): from 2 s (42 irreducible k-points) to 16 s (1,968 irreducible k-points) on 4 vCPUs (Intel Xeon), summing to 28 s.", "Together these used 8.3 vCPU-hours."]}}